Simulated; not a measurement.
{"material": "Cd on GaSb(001)", "family": "semiconductors under one contact", "design": {"semiconductor": "GaSb", "face": "(001)", "contact": "Cd"}, "name": "Cd on GaSb(001)", "semiconductor": "GaSb", "semiconductor_face": "(001)", "contact": "Cd", "contact_structure": "hcp", "contact_space_group": "P6_3/mmc", "spin": "none, so any magnetic order is left out", "terminating_element": null, "segregated_element": null, "method": "Periodic cells of alternating semiconductor and contact, each with two interfaces and its own orientation of the contact, which takes the strain. The learned potential PET-MAD chose each cell's endings and arrangement. Our DFT code then relaxed all but the semiconductor's middle in r²SCAN (PAW, 480 eV). A barrier joins r²SCAN's Fermi level to the bulk's HSE06 band edges through the electrostatic potential in that middle, with spin–orbit coupling in the valence edge. It and the interface energy are means of the cell's two interfaces. The interface energy is against the bulk semiconductor and the strained contact, whose strain energy is the learned potential's, at the chemical potentials given, which are in the middle of any range that is left free, and against the pure element for any added atoms. That with no reservoir has each cell at the potentials that favour it least, of those that the two crystals allow. A relaxation has settled once its forces are under 0.12 eV/Å and the next step promises under 0.03 eV, or once they are under 0.35 eV/Å and two steps have gained under 0.03 eV.", "check_against_measurements": {"summary": "The calculated electron barriers were compared with 84 published values, for cleanly laid metals and a few silicides on 16 semiconductors, and their difference between two semiconductors under one contact was 0.42 eV off (root mean square), or 0.38 eV without two partly finished cases. Diamond, SiC, GaN and ZnO were then set aside, as their barriers had been 0.6 to 1.2 eV off in separate checks of changing the contact, and on the other eleven it was 0.30 eV off, against 0.58 eV for predicting none, with barriers that were 0.16 eV too low on average, and nearly 0.4 eV on ZnS, ZnTe and CdTe. The difference between two contacts on one III–V crystal was worse than predicting none, and so was that between two nitrides or other such compounds on Si or Ge. On Ge, counting a later comparison, six of the seven contacts that were calculated under 0.35 eV measure 0.49 to 0.60. The ordered alloys, InAs, GaSb, AlSb, AlP, BP, BAs, BeTe, CdSe, the polar faces of CdS, compound contacts on any of these but Si and Ge, hole barriers, interface energies and the effect of changing the face are unchecked.", "properties": {"electron barrier": {"bar": "missed, with an error in a change of 0.42 eV, against a bar of 0.40 and 1.50 for predicting no change, once two partly finished cases are counted", "least_change_taken_as_resolved": "0.45 eV"}}, "failed": {"a barrier's change between two contacts on one III–V crystal": "an error in a change of 0.22 eV, against a bar of 0.40 and 0.17 for predicting no change", "a barrier's change between two nitrides or other such compounds on Si or Ge": "an error in a change of 0.36 eV, against a bar of 0.40 and 0.26 for predicting no change"}}, "notes": ["every interface is clean and at 0 K; the search lets the outer 3 to 4 Å of each crystal mix, which for a reactive metal can take up most or all of the contact, as that may be only 11 Å thick", "the search is short and can miss the lowest arrangement, and the barriers have no image lowering or band bending", "the k-mesh is shifted to leave out the zone's centre, so states at a band's very edge aren't sampled; a negative barrier means that the Fermi level lies in the band, and its size is rough", "VASP supplied the band edges' small steps from the k-mesh to the true extrema, and the spin–orbit shift"], "caution": "Some of these results are doubtful; see the notes after them.", "electron_barrier_eV": 0.54, "hole_barrier_eV": -0.0, "hse06_band_gap_eV": 0.54, "interface_energy_J_per_m2": 0.44, "interface_energy_with_no_reservoir_J_per_m2": 0.54, "values_are": "means over the cells", "cells_without_a_result": 0, "barrier_standard_error_eV": 0.07, "barrier_standard_error_is": "from the 0.14 eV by which such a contact's cells usually scatter", "chemical_potentials_against_the_elements_eV": {"Ga": -0.23, "Sb": -0.23, "Cd": 0.0}, "cells": [{"contact_face": "(0001)", "contact_strains_percent": [3.4, -0.5], "area_angstrom2": 94.0, "formula": "Cd46Ga40Sb45", "electron_barrier_eV": 0.55, "hole_barrier_eV": -0.01, "interface_energy_J_per_m2": 0.4, "k_mesh": [4, 2, 1], "largest_force_eV_per_angstrom": 0.104, "relaxation_settled": true, "thickest_mixed_layer_angstrom": 0.0, "contact_atoms": 46, "contact_atoms_over_3.6_angstrom_from_the_semiconductors": 36, "structure_from_the_learned_potential": {"lattice_angstrom": [[4.336, 4.336, 0.0], [-13.008, 8.672, 0.0], [-3.821, 1.053, 38.281]], "species": ["Cd", "Cd", "Cd", "Cd", "Cd", "Cd", "Cd", "Cd", "Cd", "Cd", "Cd", "Cd", "Cd", "Cd", "Cd", "Cd", "Cd", "Sb", "Sb", "Sb", "Sb", "Sb", "Ga", "Ga", "Ga", "Ga", "Ga", "Sb", "Sb", "Sb", "Sb", "Sb", "Ga", "Ga", "Ga", "Ga", "Ga", "Sb", "Sb", "Sb", "Sb", "Sb", "Ga", "Ga", "Ga", "Ga", "Ga", "Sb", "Sb", "Sb", "Sb", "Sb", "Ga", "Ga", "Ga", "Ga", "Ga", "Sb", "Sb", "Sb", "Sb", "Sb", "Ga", "Ga", "Ga", "Ga", "Ga", "Sb", "Sb", "Sb", "Sb", "Sb", "Ga", "Ga", "Ga", "Ga", "Ga", "Sb", "Sb", "Sb", "Sb", "Sb", "Ga", "Ga", "Ga", "Ga", "Ga", "Sb", "Sb", "Sb", "Sb", "Sb", "Ga", "Ga", "Ga", "Ga", "Ga", "Sb", "Sb", "Sb", "Sb", "Sb", "Cd", "Cd", "Cd", "Cd", "Cd", "Cd", "Cd", "Cd", "Cd", "Cd", "Cd", "Cd", "Cd", "Cd", "Cd", "Cd", "Cd", "Cd", "Cd", "Cd", "Cd", "Cd", "Cd", "Cd", "Cd", "Cd", "Cd", "Cd", "Cd"], "cartesian_positions_angstrom": [[-4.775, 8.437, -17.521], [-8.273, 12.024, -17.428], [-7.584, 9.152, -17.244], [-4.008, 5.576, -17.371], [-1.136, 4.92, -17.297], [-3.232, 2.676, -17.117], [1.914, 4.173, -17.052], [-0.346, 2.078, -16.981], [-9.818, 6.933, -16.993], [-1.901, 7.71, -16.929], [-10.51, 9.904, -16.906], [-6.845, 6.303, -16.788], [4.156, 4.371, -14.788], [-4.365, 4.325, -14.767], [-3.952, 8.735, -14.78], [-8.922, 8.654, -14.699], [0.111, 4.298, -14.713], [-8.682, 10.868, -13.084], [-4.301, 6.537, -13.119], [0.008, 6.498, -13.055], [-8.666, 6.499, -13.021], [-0.005, 2.142, -13.006], [-6.463, 6.549, -11.554], [-6.522, 10.826, -11.53], [-2.17, 6.492, -11.541], [-10.819, 10.835, -11.518], [-2.182, 2.178, -11.505], [-6.492, 4.351, -10.011], [-10.834, 8.666, -9.972], [2.16, 4.335, -9.963], [-6.498, 8.679, -9.964], [-2.174, 4.344, -9.96], [-4.314, 8.684, -8.454], [-13.008, 8.672, -8.444], [-4.347, 4.344, -8.443], [-8.671, 8.665, -8.436], [-0.004, 4.338, -8.431], [-0.0, 2.166, -6.899], [-8.67, 6.502, -6.894], [-8.673, 10.839, -6.901], [0.0, 6.511, -6.899], [-4.335, 6.515, -6.904], [-6.504, 10.84, -5.366], [-2.168, 6.504, -5.366], [-6.504, 6.504, -5.366], [2.168, 2.168, -5.366], [-2.168, 2.168, -5.366], [-10.84, 8.672, -3.833], [-2.168, 8.672, -3.833], [-6.504, 8.672, -3.833], [2.168, 4.336, -3.833], [-2.168, 4.336, -3.833], [-4.336, 8.672, -2.3], [0.0, 4.336, -2.3], [-4.336, 4.336, -2.3], [-8.672, 8.672, -2.3], [4.336, 4.336, -2.3], [-8.672, 6.504, -0.766], [0.0, 6.504, -0.766], [-4.336, 6.504, -0.766], [-8.672, 10.84, -0.766], [0.0, 2.168, -0.766], [-2.168, 6.504, 0.766], [2.168, 2.168, 0.766], [-2.168, 2.168, 0.766], [-6.504, 6.504, 0.766], [-6.504, 10.84, 0.766], [-2.168, 8.672, 2.3], [2.168, 4.336, 2.3], [-2.168, 4.336, 2.3], [-6.504, 8.672, 2.3], [-10.84, 8.672, 2.3], [0.0, 4.336, 3.833], [-8.672, 8.672, 3.833], [4.336, 4.336, 3.833], [-4.336, 4.336, 3.833], [-4.336, 8.672, 3.833], [0.0, 6.504, 5.366], [-8.672, 10.84, 5.366], [0.0, 2.168, 5.366], [-4.336, 6.504, 5.366], [-8.672, 6.504, 5.366], [2.172, 2.18, 6.909], [-6.505, 6.509, 6.913], [-6.508, 10.826, 6.91], [-2.171, 2.152, 6.91], [-2.167, 6.51, 6.906], [-2.17, 4.332, 8.419], [-10.838, 8.672, 8.418], [-2.17, 8.675, 8.441], [-6.52, 8.669, 8.46], [2.172, 4.333, 8.466], [-4.324, 4.345, 9.98], [-4.335, 8.678, 9.998], [-0.03, 4.301, 9.993], [-12.972, 8.696, 9.996], [-8.71, 8.644, 10.009], [-4.321, 6.504, 11.518], [-8.671, 10.845, 11.488], [0.015, 6.494, 11.472], [-0.0, 2.165, 11.571], [-8.682, 6.485, 11.564], [-2.193, 1.975, 13.234], [2.204, 2.516, 13.195], [-6.54, 10.563, 13.224], [-2.132, 6.602, 13.196], [-6.478, 6.522, 13.234], [-9.25, 12.488, 15.422], [0.814, 4.408, 15.239], [-4.176, 3.067, 15.328], [-5.662, 8.746, 15.427], [-8.64, 9.478, 15.206], [-4.754, 5.935, 15.583], [-2.716, 8.232, 15.53], [-10.807, 7.347, 15.924], [-1.315, 2.319, 15.974], [-1.954, 5.17, 15.779], [-7.931, 6.67, 15.722], [-11.468, 10.198, 15.831], [-0.248, 5.671, 18.279], [2.606, 4.87, 18.356], [-2.463, 3.47, 18.609], [0.44, 2.714, 18.407], [-9.629, 10.698, 18.173], [-6.722, 9.909, 18.413], [-3.868, 9.196, 18.316], [-11.88, 8.463, 18.58], [-8.966, 7.781, 18.32], [-6.017, 7.082, 18.268], [-3.116, 6.351, 18.423], [-5.313, 4.19, 18.284]]}, "structure_relaxed_in_r2scan": {"lattice_angstrom": [[4.336, 4.336, 0.0], [-13.008, 8.672, 0.0], [-3.815, 1.065, 38.159]], "species": ["Cd", "Cd", "Cd", "Cd", "Cd", "Cd", "Cd", "Cd", "Cd", "Cd", "Cd", "Cd", "Cd", "Cd", "Cd", "Cd", "Cd", "Sb", "Sb", "Sb", "Sb", "Sb", "Ga", "Ga", "Ga", "Ga", "Ga", "Sb", "Sb", "Sb", "Sb", "Sb", "Ga", "Ga", "Ga", "Ga", "Ga", "Sb", "Sb", "Sb", "Sb", "Sb", "Ga", "Ga", "Ga", "Ga", "Ga", "Sb", "Sb", "Sb", "Sb", "Sb", "Ga", "Ga", "Ga", "Ga", "Ga", "Sb", "Sb", "Sb", "Sb", "Sb", "Ga", "Ga", "Ga", "Ga", "Ga", "Sb", "Sb", "Sb", "Sb", "Sb", "Ga", "Ga", "Ga", "Ga", "Ga", "Sb", "Sb", "Sb", "Sb", "Sb", "Ga", "Ga", "Ga", "Ga", "Ga", "Sb", "Sb", "Sb", "Sb", "Sb", "Ga", "Ga", "Ga", "Ga", "Ga", "Sb", "Sb", "Sb", "Sb", "Sb", "Cd", "Cd", "Cd", "Cd", "Cd", "Cd", "Cd", "Cd", "Cd", "Cd", "Cd", "Cd", "Cd", "Cd", "Cd", "Cd", "Cd", "Cd", "Cd", "Cd", "Cd", "Cd", "Cd", "Cd", "Cd", "Cd", "Cd", "Cd", "Cd"], "cartesian_positions_angstrom": [[-4.788, 8.43, -17.386], [-8.26, 12.055, -17.41], [-7.567, 9.181, -17.17], [-3.971, 5.591, -17.373], [-1.145, 4.88, -17.231], [-3.239, 2.694, -17.174], [1.903, 4.157, -17.057], [-0.341, 2.082, -16.845], [-9.776, 6.929, -17.016], [-1.886, 7.68, -16.924], [-10.488, 9.884, -16.978], [-6.825, 6.288, -16.858], [3.963, 4.342, -14.762], [-4.395, 4.34, -14.781], [-3.548, 8.771, -14.691], [-9.062, 8.626, -14.683], [0.25, 4.308, -14.659], [-8.699, 10.846, -13.08], [-4.313, 6.572, -13.13], [-0.015, 6.524, -13.046], [-8.675, 6.49, -13.0], [-0.019, 2.119, -13.0], [-6.466, 6.578, -11.538], [-6.532, 10.8, -11.515], [-2.199, 6.485, -11.535], [-10.83, 10.821, -11.508], [-2.197, 2.195, -11.504], [-6.492, 4.357, -10.02], [-10.844, 8.65, -9.976], [2.147, 4.337, -9.978], [-6.508, 8.679, -9.933], [-2.172, 4.349, -9.953], [-4.307, 8.689, -8.45], [-13.021, 8.671, -8.45], [-4.352, 4.345, -8.444], [-8.688, 8.661, -8.424], [-0.003, 4.339, -8.427], [-0.002, 2.165, -6.901], [-8.67, 6.5, -6.891], [-8.676, 10.842, -6.903], [-0.002, 6.513, -6.9], [-4.335, 6.515, -6.907], [-6.504, 10.84, -5.366], [-2.168, 6.504, -5.366], [-6.504, 6.504, -5.366], [2.168, 2.168, -5.366], [-2.168, 2.168, -5.366], [-10.84, 8.672, -3.833], [-2.168, 8.672, -3.833], [-6.504, 8.672, -3.833], [2.168, 4.336, -3.833], [-2.168, 4.336, -3.833], [-4.336, 8.672, -2.3], [0.0, 4.336, -2.3], [-4.336, 4.336, -2.3], [-8.672, 8.672, -2.3], [4.336, 4.336, -2.3], [-8.672, 6.504, -0.766], [0.0, 6.504, -0.766], [-4.336, 6.504, -0.766], [-8.672, 10.84, -0.766], [0.0, 2.168, -0.766], [-2.168, 6.504, 0.766], [2.168, 2.168, 0.766], [-2.168, 2.168, 0.766], [-6.504, 6.504, 0.766], [-6.504, 10.84, 0.766], [-2.168, 8.672, 2.3], [2.168, 4.336, 2.3], [-2.168, 4.336, 2.3], [-6.504, 8.672, 2.3], [-10.84, 8.672, 2.3], [0.0, 4.336, 3.833], [-8.672, 8.672, 3.833], [4.336, 4.336, 3.833], [-4.336, 4.336, 3.833], [-4.336, 8.672, 3.833], [0.0, 6.504, 5.366], [-8.672, 10.84, 5.366], [0.0, 2.168, 5.366], [-4.336, 6.504, 5.366], [-8.672, 6.504, 5.366], [2.172, 2.19, 6.907], [-6.504, 6.511, 6.913], [-6.511, 10.818, 6.903], [-2.169, 2.148, 6.912], [-2.167, 6.518, 6.897], [-2.173, 4.342, 8.408], [-10.835, 8.668, 8.401], [-2.16, 8.674, 8.445], [-6.529, 8.67, 8.47], [2.174, 4.334, 8.485], [-4.31, 4.35, 9.978], [-4.335, 8.7, 9.973], [-0.048, 4.307, 9.983], [-12.944, 8.692, 9.988], [-8.731, 8.646, 10.006], [-4.325, 6.528, 11.489], [-8.698, 10.843, 11.496], [0.033, 6.5, 11.49], [0.002, 2.171, 11.553], [-8.699, 6.481, 11.566], [-2.164, 1.771, 13.202], [2.179, 2.77, 13.135], [-6.57, 10.384, 13.184], [-2.153, 6.606, 13.169], [-6.465, 6.407, 13.19], [-9.221, 12.484, 15.425], [0.795, 4.417, 15.271], [-4.175, 3.038, 15.155], [-5.63, 8.757, 15.514], [-8.551, 9.511, 15.33], [-4.837, 5.895, 15.592], [-2.723, 8.161, 15.621], [-10.738, 7.402, 15.809], [-1.317, 2.355, 15.93], [-2.012, 5.168, 15.792], [-7.884, 6.633, 15.652], [-11.459, 10.211, 15.728], [-0.224, 5.683, 18.178], [2.633, 4.869, 18.255], [-2.439, 3.474, 18.582], [0.482, 2.708, 18.357], [-9.615, 10.702, 18.056], [-6.749, 9.943, 18.385], [-3.868, 9.223, 18.307], [-11.852, 8.472, 18.552], [-8.972, 7.8, 18.249], [-6.015, 7.088, 18.188], [-3.12, 6.348, 18.41], [-5.304, 4.189, 18.2]]}}, {"contact_face": "(0001)", "contact_strains_percent": [1.3, -2.5], "area_angstrom2": 112.8, "formula": "Cd69Ga42Sb48", "electron_barrier_eV": 0.56, "hole_barrier_eV": -0.02, "interface_energy_J_per_m2": 0.46, "k_mesh": [4, 2, 1], "largest_force_eV_per_angstrom": 0.064, "relaxation_settled": true, "thickest_mixed_layer_angstrom": 0.0, "contact_atoms": 69, "contact_atoms_over_3.6_angstrom_from_the_semiconductors": 56, "structure_from_the_learned_potential": {"lattice_angstrom": [[-8.672, 0.0, 0.0], [-4.336, -13.008, 0.0], [1.674, -1.292, 37.777]], "species": ["Cd", "Cd", "Cd", "Cd", "Cd", "Cd", "Cd", "Cd", "Cd", "Cd", "Cd", "Cd", "Cd", "Cd", "Cd", "Cd", "Cd", "Cd", "Cd", "Cd", "Cd", "Cd", "Sb", "Sb", "Sb", "Sb", "Sb", "Sb", "Ga", "Ga", "Ga", "Ga", "Ga", "Ga", "Sb", "Sb", "Sb", "Sb", "Sb", "Sb", "Ga", "Ga", "Ga", "Ga", "Ga", "Ga", "Sb", "Sb", "Sb", "Sb", "Sb", "Sb", "Ga", "Ga", "Ga", "Ga", "Ga", "Ga", "Sb", "Sb", "Sb", "Sb", "Sb", "Sb", "Ga", "Ga", "Ga", "Ga", "Ga", "Ga", "Sb", "Sb", "Sb", "Sb", "Sb", "Sb", "Ga", "Ga", "Ga", "Ga", "Ga", "Ga", "Sb", "Sb", "Sb", "Sb", "Sb", "Sb", "Ga", "Ga", "Ga", "Ga", "Ga", "Ga", "Sb", "Sb", "Sb", "Sb", "Sb", "Sb", "Ga", "Ga", "Ga", "Ga", "Ga", "Ga", "Sb", "Sb", "Sb", "Sb", "Sb", "Sb", "Cd", "Cd", "Cd", "Cd", "Cd", "Cd", "Cd", "Cd", "Cd", "Cd", "Cd", "Cd", "Cd", "Cd", "Cd", "Cd", "Cd", "Cd", "Cd", "Cd", "Cd", "Cd", "Cd", "Cd", "Cd", "Cd", "Cd", "Cd", "Cd", "Cd", "Cd", "Cd", "Cd", "Cd", "Cd", "Cd", "Cd", "Cd", "Cd", "Cd", "Cd", "Cd", "Cd", "Cd", "Cd", "Cd", "Cd"], "cartesian_positions_angstrom": [[-6.738, -9.936, -14.567], [-11.08, -7.467, -14.568], [-2.321, -2.179, -14.35], [-9.606, -10.005, -14.249], [-6.69, -4.793, -14.218], [-5.284, -7.398, -14.218], [-5.193, -2.201, -14.103], [-9.574, -4.789, -14.181], [-5.237, -12.594, -14.127], [-11.017, -12.608, -14.154], [-8.114, -2.197, -14.063], [-8.123, -12.579, -14.028], [-3.796, -4.826, -13.928], [-3.905, -9.956, -13.884], [-8.257, -7.459, -13.794], [-6.409, -10.9, -11.816], [-10.721, -6.439, -11.82], [-10.866, -10.89, -11.668], [-6.543, -6.441, -11.656], [-6.61, -2.151, -11.534], [-0.786, -2.173, -11.48], [-3.746, -2.181, -11.467], [-10.807, -8.62, -10.093], [-6.47, -8.72, -10.088], [-2.19, -0.029, -10.029], [-2.182, -4.312, -10.022], [-6.52, -4.356, -9.89], [-10.855, -12.965, -9.882], [-8.645, -8.674, -8.54], [-4.308, -8.668, -8.538], [-8.67, -12.982, -8.403], [-4.335, -4.358, -8.406], [-8.704, -4.352, -8.403], [-4.374, -12.987, -8.408], [-8.678, -6.539, -6.908], [-8.683, -2.164, -6.888], [-4.328, -6.539, -6.905], [-4.328, -2.166, -6.891], [-8.664, -10.801, -6.903], [-4.342, -10.802, -6.907], [-6.504, -10.84, -5.366], [-6.504, -6.504, -5.366], [-10.84, -10.84, -5.366], [-2.168, -6.504, -5.366], [-2.168, -2.168, -5.366], [-6.504, -2.168, -5.366], [-6.504, -8.672, -3.833], [-6.504, -4.336, -3.833], [-10.84, -8.672, -3.833], [-2.168, -4.336, -3.833], [-2.168, 0.0, -3.833], [-6.504, 0.0, -3.833], [0.0, 0.0, -2.3], [-4.336, -8.672, -2.3], [-4.336, 0.0, -2.3], [-8.672, -8.672, -2.3], [-8.672, -4.336, -2.3], [-4.336, -4.336, -2.3], [-4.336, -10.84, -0.766], [-4.336, -6.504, -0.766], [-8.672, -10.84, -0.766], [-8.672, -6.504, -0.766], [-8.672, -2.168, -0.766], [-4.336, -2.168, -0.766], [-6.504, -2.168, 0.766], [-10.84, -10.84, 0.766], [-2.168, -2.168, 0.766], [-6.504, -10.84, 0.766], [-6.504, -6.504, 0.766], [-2.168, -6.504, 0.766], [-6.504, 0.0, 2.3], [-10.84, -8.672, 2.3], [-2.168, 0.0, 2.3], [-6.504, -8.672, 2.3], [-6.504, -4.336, 2.3], [-2.168, -4.336, 2.3], [-4.336, -4.336, 3.833], [-4.336, 0.0, 3.833], [-8.672, -4.336, 3.833], [0.0, 0.0, 3.833], [-4.336, -8.672, 3.833], [-8.672, -8.672, 3.833], [-4.336, -2.168, 5.366], [-8.672, -10.84, 5.366], [-8.672, -2.168, 5.366], [-4.336, -10.84, 5.366], [-4.336, -6.504, 5.366], [-8.672, -6.504, 5.366], [-2.168, -6.536, 6.977], [-2.168, -2.258, 6.896], [-6.504, -6.471, 6.84], [-6.505, -2.076, 6.927], [-10.841, -10.801, 6.924], [-6.504, -10.887, 6.884], [-6.507, -8.656, 8.297], [-6.506, -4.309, 8.343], [-2.172, -0.081, 8.386], [-2.169, -4.364, 8.531], [-10.844, -12.908, 8.523], [-10.842, -8.715, 8.57], [-4.439, -4.346, 9.988], [-8.544, -8.695, 9.983], [-8.573, -4.348, 9.989], [-4.47, -8.694, 9.982], [-4.276, -0.017, 10.017], [-0.069, -0.02, 10.019], [-8.38, -6.528, 11.512], [-4.619, -6.526, 11.515], [-7.968, -10.85, 11.51], [-5.052, -10.848, 11.507], [-8.378, -2.176, 11.528], [-4.628, -2.175, 11.526], [-2.168, -2.412, 12.68], [-2.162, -6.441, 12.726], [-6.498, -6.911, 13.728], [-6.497, -1.926, 13.791], [-7.945, -9.625, 14.322], [-5.048, -9.624, 14.304], [-12.262, -12.265, 14.606], [-9.399, -12.264, 14.58], [-10.839, -9.627, 14.928], [-7.907, -4.445, 14.961], [-5.086, -4.442, 14.966], [-6.498, -12.239, 15.026], [-2.163, -4.463, 15.059], [-3.741, -1.809, 15.137], [-9.256, -1.807, 15.125], [-3.793, -7.113, 15.166], [-9.205, -7.109, 15.161], [-5.041, -11.283, 17.665], [-7.949, -11.292, 17.69], [-6.492, -8.695, 17.781], [-10.829, -11.337, 17.726], [-7.927, -0.898, 17.749], [-5.069, -0.901, 17.772], [-7.927, -6.117, 17.806], [-5.067, -6.108, 17.799], [-3.607, -3.503, 17.854], [-9.389, -3.508, 17.798], [-3.609, -8.72, 17.806], [-9.382, -8.726, 17.766], [-6.496, -3.493, 17.926], [-2.164, -6.1, 18.001], [-2.168, -0.878, 17.947], [-2.165, -4.326, 20.852], [-5.046, -4.322, 20.766], [-3.597, -6.934, 20.755], [-7.932, -4.328, 20.682], [-6.491, -6.944, 20.811], [-5.048, -9.504, 20.672], [-9.374, -6.915, 20.69], [-7.92, -9.54, 20.607], [-6.5, -12.139, 20.662], [-10.834, -9.556, 20.578], [-9.386, -12.14, 20.738], [-3.593, -1.726, 20.761], [-12.25, -12.146, 20.653], [-6.489, -1.726, 20.869], [-0.696, -1.72, 20.615]]}, "structure_relaxed_in_r2scan": {"lattice_angstrom": [[-8.672, 0.0, 0.0], [-4.336, -13.008, 0.0], [1.718, -1.354, 37.678]], "species": ["Cd", "Cd", "Cd", "Cd", "Cd", "Cd", "Cd", "Cd", "Cd", "Cd", "Cd", "Cd", "Cd", "Cd", "Cd", "Cd", "Cd", "Cd", "Cd", "Cd", "Cd", "Cd", "Sb", "Sb", "Sb", "Sb", "Sb", "Sb", "Ga", "Ga", "Ga", "Ga", "Ga", "Ga", "Sb", "Sb", "Sb", "Sb", "Sb", "Sb", "Ga", "Ga", "Ga", "Ga", "Ga", "Ga", "Sb", "Sb", "Sb", "Sb", "Sb", "Sb", "Ga", "Ga", "Ga", "Ga", "Ga", "Ga", "Sb", "Sb", "Sb", "Sb", "Sb", "Sb", "Ga", "Ga", "Ga", "Ga", "Ga", "Ga", "Sb", "Sb", "Sb", "Sb", "Sb", "Sb", "Ga", "Ga", "Ga", "Ga", "Ga", "Ga", "Sb", "Sb", "Sb", "Sb", "Sb", "Sb", "Ga", "Ga", "Ga", "Ga", "Ga", "Ga", "Sb", "Sb", "Sb", "Sb", "Sb", "Sb", "Ga", "Ga", "Ga", "Ga", "Ga", "Ga", "Sb", "Sb", "Sb", "Sb", "Sb", "Sb", "Cd", "Cd", "Cd", "Cd", "Cd", "Cd", "Cd", "Cd", "Cd", "Cd", "Cd", "Cd", "Cd", "Cd", "Cd", "Cd", "Cd", "Cd", "Cd", "Cd", "Cd", "Cd", "Cd", "Cd", "Cd", "Cd", "Cd", "Cd", "Cd", "Cd", "Cd", "Cd", "Cd", "Cd", "Cd", "Cd", "Cd", "Cd", "Cd", "Cd", "Cd", "Cd", "Cd", "Cd", "Cd", "Cd", "Cd"], "cartesian_positions_angstrom": [[-6.786, -9.914, -14.515], [-11.122, -7.477, -14.517], [-2.346, -2.18, -14.336], [-9.641, -9.995, -14.242], [-6.72, -4.79, -14.197], [-5.321, -7.392, -14.264], [-5.207, -2.196, -14.09], [-9.611, -4.786, -14.241], [-5.276, -12.584, -14.164], [-11.044, -12.62, -14.104], [-8.161, -2.204, -14.021], [-8.151, -12.572, -14.118], [-3.822, -4.835, -14.03], [-3.946, -9.944, -13.84], [-8.289, -7.448, -13.78], [-6.279, -10.898, -11.824], [-10.585, -6.444, -11.839], [-10.898, -10.854, -11.679], [-6.559, -6.481, -11.678], [-6.616, -2.158, -11.539], [-0.765, -2.173, -11.388], [-3.774, -2.19, -11.399], [-10.8, -8.608, -10.071], [-6.46, -8.733, -10.068], [-2.187, -0.008, -10.042], [-2.179, -4.342, -10.04], [-6.505, -4.387, -9.916], [-10.857, -12.943, -9.908], [-8.64, -8.685, -8.526], [-4.302, -8.661, -8.521], [-8.67, -12.978, -8.417], [-4.329, -4.369, -8.414], [-8.696, -4.358, -8.418], [-4.374, -12.985, -8.415], [-8.674, -6.544, -6.912], [-8.68, -2.168, -6.903], [-4.327, -6.54, -6.902], [-4.327, -2.169, -6.91], [-8.663, -10.805, -6.903], [-4.339, -10.8, -6.909], [-6.504, -10.84, -5.366], [-6.504, -6.504, -5.366], [-10.84, -10.84, -5.366], [-2.168, -6.504, -5.366], [-2.168, -2.168, -5.366], [-6.504, -2.168, -5.366], [-6.504, -8.672, -3.833], [-6.504, -4.336, -3.833], [-10.84, -8.672, -3.833], [-2.168, -4.336, -3.833], [-2.168, 0.0, -3.833], [-6.504, 0.0, -3.833], [0.0, 0.0, -2.3], [-4.336, -8.672, -2.3], [-4.336, 0.0, -2.3], [-8.672, -8.672, -2.3], [-8.672, -4.336, -2.3], [-4.336, -4.336, -2.3], [-4.336, -10.84, -0.766], [-4.336, -6.504, -0.766], [-8.672, -10.84, -0.766], [-8.672, -6.504, -0.766], [-8.672, -2.168, -0.766], [-4.336, -2.168, -0.766], [-6.504, -2.168, 0.766], [-10.84, -10.84, 0.766], [-2.168, -2.168, 0.766], [-6.504, -10.84, 0.766], [-6.504, -6.504, 0.766], [-2.168, -6.504, 0.766], [-6.504, 0.0, 2.3], [-10.84, -8.672, 2.3], [-2.168, 0.0, 2.3], [-6.504, -8.672, 2.3], [-6.504, -4.336, 2.3], [-2.168, -4.336, 2.3], [-4.336, -4.336, 3.833], [-4.336, 0.0, 3.833], [-8.672, -4.336, 3.833], [0.0, 0.0, 3.833], [-4.336, -8.672, 3.833], [-8.672, -8.672, 3.833], [-4.336, -2.168, 5.366], [-8.672, -10.84, 5.366], [-8.672, -2.168, 5.366], [-4.336, -10.84, 5.366], [-4.336, -6.504, 5.366], [-8.672, -6.504, 5.366], [-2.169, -6.523, 6.972], [-2.168, -2.25, 6.906], [-6.504, -6.462, 6.844], [-6.504, -2.083, 6.928], [-10.842, -10.795, 6.916], [-6.504, -10.876, 6.892], [-6.505, -8.638, 8.305], [-6.505, -4.307, 8.364], [-2.171, -0.072, 8.404], [-2.173, -4.356, 8.55], [-10.844, -12.909, 8.51], [-10.843, -8.698, 8.557], [-4.438, -4.333, 10.019], [-8.553, -8.689, 9.969], [-8.578, -4.342, 10.008], [-4.46, -8.683, 9.973], [-4.286, 0.012, 10.018], [-0.057, 0.004, 10.018], [-8.372, -6.526, 11.529], [-4.633, -6.52, 11.547], [-7.962, -10.821, 11.504], [-5.051, -10.82, 11.496], [-8.349, -2.159, 11.549], [-4.648, -2.146, 11.557], [-2.161, -2.36, 12.621], [-2.16, -6.484, 12.691], [-6.512, -6.958, 13.751], [-6.498, -1.875, 13.828], [-7.946, -9.641, 14.299], [-5.047, -9.641, 14.27], [-12.254, -12.252, 14.671], [-9.408, -12.247, 14.688], [-10.832, -9.607, 14.98], [-7.908, -4.442, 14.889], [-5.093, -4.435, 14.919], [-6.492, -12.236, 15.002], [-2.166, -4.463, 15.063], [-3.724, -1.811, 15.084], [-9.26, -1.798, 15.086], [-3.787, -7.119, 15.113], [-9.205, -7.11, 15.132], [-5.044, -11.304, 17.712], [-7.939, -11.311, 17.717], [-6.487, -8.711, 17.834], [-10.827, -11.343, 17.772], [-7.918, -0.914, 17.804], [-5.067, -0.919, 17.791], [-7.92, -6.138, 17.799], [-5.065, -6.13, 17.759], [-3.604, -3.516, 17.837], [-9.378, -3.509, 17.766], [-3.612, -8.738, 17.796], [-9.375, -8.733, 17.773], [-6.493, -3.507, 17.92], [-2.156, -6.114, 18.021], [-2.16, -0.888, 17.974], [-2.173, -4.332, 20.817], [-5.043, -4.336, 20.71], [-3.602, -6.954, 20.714], [-7.931, -4.342, 20.629], [-6.488, -6.962, 20.798], [-5.057, -9.522, 20.64], [-9.374, -6.948, 20.654], [-7.932, -9.556, 20.564], [-6.514, -12.15, 20.653], [-10.843, -9.572, 20.556], [-9.4, -12.151, 20.769], [-3.606, -1.738, 20.711], [-12.256, -12.163, 20.648], [-6.486, -1.751, 20.863], [-0.699, -1.733, 20.604]]}}, {"contact_face": "(10-10)", "contact_strains_percent": [6.1, 3.4], "area_angstrom2": 37.6, "formula": "Cd20Ga16Sb18", "electron_barrier_eV": 0.56, "hole_barrier_eV": -0.02, "interface_energy_J_per_m2": 0.49, "k_mesh": [4, 4, 1], "largest_force_eV_per_angstrom": 0.052, "relaxation_settled": true, "thickest_mixed_layer_angstrom": 0.0, "contact_atoms": 20, "contact_atoms_over_3.6_angstrom_from_the_semiconductors": 16, "structure_from_the_learned_potential": {"lattice_angstrom": [[4.336, 4.336, 0.0], [-4.336, 4.336, 0.0], [2.825, 5.112, 39.423]], "species": ["Cd", "Cd", "Cd", "Cd", "Sb", "Sb", "Ga", "Ga", "Sb", "Sb", "Ga", "Ga", "Sb", "Sb", "Ga", "Ga", "Sb", "Sb", "Ga", "Ga", "Sb", "Sb", "Ga", "Ga", "Sb", "Sb", "Ga", "Ga", "Sb", "Sb", "Ga", "Ga", "Sb", "Sb", "Ga", "Ga", "Sb", "Sb", "Cd", "Cd", "Cd", "Cd", "Cd", "Cd", "Cd", "Cd", "Cd", "Cd", "Cd", "Cd", "Cd", "Cd", "Cd", "Cd"], "cartesian_positions_angstrom": [[-2.095, 3.79, -16.766], [0.53, 2.092, -16.87], [4.3, 4.354, -14.808], [-0.036, 4.341, -14.786], [0.011, 2.169, -13.058], [0.009, 6.518, -13.055], [-2.159, 6.508, -11.535], [-2.156, 2.172, -11.533], [2.166, 4.339, -9.975], [-2.163, 4.341, -9.975], [0.001, 4.34, -8.44], [4.336, 4.338, -8.445], [0.001, 2.17, -6.9], [0.001, 6.507, -6.9], [-2.168, 2.168, -5.366], [2.168, 2.168, -5.366], [-2.168, 4.336, -3.833], [2.168, 4.336, -3.833], [0.0, 0.0, -2.3], [0.0, 4.336, -2.3], [0.0, 2.168, -0.766], [0.0, 6.504, -0.766], [-2.168, 2.168, 0.766], [2.168, 2.168, 0.766], [-2.168, 4.336, 2.3], [2.168, 4.336, 2.3], [0.0, 0.0, 3.833], [0.0, 4.336, 3.833], [0.0, 2.168, 5.366], [0.0, 6.504, 5.366], [-2.17, 2.17, 6.909], [2.168, 2.166, 6.907], [-2.17, 4.337, 8.44], [2.165, 4.334, 8.436], [-4.342, 4.331, 9.997], [-0.001, 4.325, 9.997], [-0.007, 6.496, 11.515], [-0.014, 2.163, 11.524], [2.164, 2.202, 13.258], [2.137, 6.541, 13.265], [-0.147, 2.753, 15.244], [-2.799, 4.438, 15.267], [2.652, 4.277, 15.238], [0.008, 5.958, 15.346], [1.288, 2.188, 17.711], [-1.028, 4.245, 17.757], [2.001, 5.667, 17.747], [-0.12, 7.85, 17.707], [0.724, 3.847, 20.147], [-1.4, 6.011, 20.142], [1.54, 7.371, 20.165], [3.71, 5.186, 20.13], [0.548, 5.67, 22.604], [2.249, 3.045, 22.636]]}, "structure_relaxed_in_r2scan": {"lattice_angstrom": [[4.336, 4.336, 0.0], [-4.336, 4.336, 0.0], [2.723, 5.295, 39.701]], "species": ["Cd", "Cd", "Cd", "Cd", "Sb", "Sb", "Ga", "Ga", "Sb", "Sb", "Ga", "Ga", "Sb", "Sb", "Ga", "Ga", "Sb", "Sb", "Ga", "Ga", "Sb", "Sb", "Ga", "Ga", "Sb", "Sb", "Ga", "Ga", "Sb", "Sb", "Ga", "Ga", "Sb", "Sb", "Ga", "Ga", "Sb", "Sb", "Cd", "Cd", "Cd", "Cd", "Cd", "Cd", "Cd", "Cd", "Cd", "Cd", "Cd", "Cd", "Cd", "Cd", "Cd", "Cd"], "cartesian_positions_angstrom": [[-2.093, 3.683, -16.88], [0.564, 1.929, -17.009], [4.289, 4.345, -14.876], [0.035, 4.36, -14.858], [-0.011, 2.189, -12.998], [-0.015, 6.538, -12.982], [-2.184, 6.531, -11.483], [-2.176, 2.204, -11.486], [2.157, 4.365, -9.928], [-2.174, 4.363, -9.921], [-0.005, 4.352, -8.409], [4.328, 4.351, -8.413], [-0.001, 2.18, -6.881], [-0.002, 6.518, -6.88], [-2.168, 2.168, -5.366], [2.168, 2.168, -5.366], [-2.168, 4.336, -3.833], [2.168, 4.336, -3.833], [0.0, 0.0, -2.3], [0.0, 4.336, -2.3], [0.0, 2.168, -0.766], [0.0, 6.504, -0.766], [-2.168, 2.168, 0.766], [2.168, 2.168, 0.766], [-2.168, 4.336, 2.3], [2.168, 4.336, 2.3], [0.0, 0.0, 3.833], [0.0, 4.336, 3.833], [0.0, 2.168, 5.366], [0.0, 6.504, 5.366], [-2.167, 2.159, 6.882], [2.168, 2.161, 6.881], [-2.164, 4.328, 8.383], [2.173, 4.326, 8.386], [-4.33, 4.321, 9.934], [0.003, 4.322, 9.93], [0.02, 6.485, 11.431], [0.016, 2.153, 11.422], [2.178, 2.177, 13.294], [2.176, 6.474, 13.297], [-0.153, 2.741, 15.372], [-2.743, 4.419, 15.281], [2.672, 4.268, 15.302], [0.029, 5.947, 15.467], [1.296, 2.263, 17.864], [-1.194, 4.127, 17.902], [1.805, 5.391, 17.982], [0.014, 7.946, 17.741], [0.539, 3.83, 20.313], [-1.217, 6.281, 20.093], [1.555, 7.34, 20.275], [3.863, 5.287, 20.132], [0.457, 5.729, 22.718], [2.17, 3.072, 22.773]]}}, {"contact_face": "(0001)", "contact_strains_percent": [5.5, -6.4], "area_angstrom2": 112.8, "formula": "Cd82Ga48Sb54", "electron_barrier_eV": 0.49, "hole_barrier_eV": 0.05, "interface_energy_J_per_m2": 0.42, "k_mesh": [4, 2, 1], "largest_force_eV_per_angstrom": 0.062, "relaxation_settled": true, "thickest_mixed_layer_angstrom": 0.0, "contact_atoms": 82, "contact_atoms_over_3.6_angstrom_from_the_semiconductors": 65, "structure_from_the_learned_potential": {"lattice_angstrom": [[8.672, 0.0, 0.0], [0.0, 13.008, 0.0], [-2.85, -0.284, 43.477]], "species": ["Cd", "Cd", "Cd", "Cd", "Cd", "Cd", "Cd", "Cd", "Cd", "Cd", "Cd", "Cd", "Cd", "Cd", "Cd", "Cd", "Cd", "Cd", "Cd", "Cd", "Cd", "Cd", "Cd", "Cd", "Cd", "Cd", "Cd", "Cd", "Cd", "Cd", "Sb", "Sb", "Sb", "Sb", "Sb", "Sb", "Ga", "Ga", "Ga", "Ga", "Ga", "Ga", "Sb", "Sb", "Sb", "Sb", "Sb", "Sb", "Ga", "Ga", "Ga", "Ga", "Ga", "Ga", "Sb", "Sb", "Sb", "Sb", "Sb", "Sb", "Ga", "Ga", "Ga", "Ga", "Ga", "Ga", "Sb", "Sb", "Sb", "Sb", "Sb", "Sb", "Ga", "Ga", "Ga", "Ga", "Ga", "Ga", "Sb", "Sb", "Sb", "Sb", "Sb", "Sb", "Ga", "Ga", "Ga", "Ga", "Ga", "Ga", "Sb", "Sb", "Sb", "Sb", "Sb", "Sb", "Ga", "Ga", "Ga", "Ga", "Ga", "Ga", "Sb", "Sb", "Sb", "Sb", "Sb", "Sb", "Ga", "Ga", "Ga", "Ga", "Ga", "Ga", "Sb", "Sb", "Sb", "Sb", "Sb", "Sb", "Ga", "Ga", "Ga", "Ga", "Ga", "Ga", "Sb", "Sb", "Sb", "Sb", "Sb", "Sb", "Cd", "Cd", "Cd", "Cd", "Cd", "Cd", "Cd", "Cd", "Cd", "Cd", "Cd", "Cd", "Cd", "Cd", "Cd", "Cd", "Cd", "Cd", "Cd", "Cd", "Cd", "Cd", "Cd", "Cd", "Cd", "Cd", "Cd", "Cd", "Cd", "Cd", "Cd", "Cd", "Cd", "Cd", "Cd", "Cd", "Cd", "Cd", "Cd", "Cd", "Cd", "Cd", "Cd", "Cd", "Cd", "Cd", "Cd", "Cd", "Cd", "Cd", "Cd", "Cd"], "cartesian_positions_angstrom": [[6.518, 7.218, -19.434], [2.203, 4.558, -19.344], [6.506, 10.418, -19.378], [7.968, 4.639, -18.858], [3.614, 7.208, -19.426], [2.178, 12.943, -19.707], [0.758, 10.341, -19.204], [3.631, 2.25, -18.062], [3.607, 10.342, -19.266], [8.015, 12.716, -18.351], [0.75, 7.19, -19.386], [4.992, 12.754, -18.447], [5.076, 4.604, -18.935], [0.717, 2.233, -18.162], [6.513, 2.228, -17.611], [7.935, 8.61, -17.033], [2.165, 8.57, -17.054], [5.06, 8.623, -17.112], [6.483, 6.22, -16.172], [6.486, 10.986, -16.025], [2.155, 3.836, -15.949], [2.162, 0.28, -16.356], [0.711, 6.418, -15.63], [3.607, 6.437, -15.631], [3.594, 10.76, -15.679], [0.728, 10.788, -15.694], [8.008, 0.36, -15.269], [4.965, 0.351, -15.282], [5.011, 3.833, -15.465], [7.968, 3.833, -15.458], [8.631, 2.183, -13.234], [4.392, 2.181, -13.231], [4.305, 10.119, -12.926], [0.024, 10.126, -12.939], [4.319, 7.222, -12.925], [0.029, 7.227, -12.926], [2.178, 2.161, -11.744], [6.51, 2.182, -11.656], [6.511, 6.679, -11.474], [6.504, 10.676, -11.478], [2.174, 6.71, -11.407], [2.162, 10.642, -11.41], [2.168, 12.989, -10.129], [2.172, 4.354, -10.134], [6.506, 4.377, -10.105], [6.508, 12.985, -10.116], [6.504, 8.678, -9.745], [2.168, 8.677, -9.671], [0.004, 13.013, -8.538], [4.336, 13.013, -8.538], [0.008, 4.335, -8.539], [4.333, 4.338, -8.538], [8.654, 8.675, -8.248], [4.353, 8.675, -8.249], [4.337, 2.172, -6.958], [4.338, 6.442, -6.875], [4.337, 10.907, -6.876], [0.0, 2.169, -6.958], [-0.001, 6.44, -6.878], [0.0, 10.907, -6.876], [6.504, 10.84, -5.366], [6.504, 2.168, -5.366], [6.504, 6.504, -5.366], [2.168, 10.84, -5.366], [2.168, 2.168, -5.366], [2.168, 6.504, -5.366], [6.504, 13.008, -3.833], [6.504, 4.336, -3.833], [6.504, 8.672, -3.833], [2.168, 13.008, -3.833], [2.168, 4.336, -3.833], [2.168, 8.672, -3.833], [0.0, 8.672, -2.3], [0.0, 0.0, -2.3], [0.0, 4.336, -2.3], [4.336, 8.672, -2.3], [4.336, 0.0, -2.3], [4.336, 4.336, -2.3], [0.0, 10.84, -0.766], [0.0, 2.168, -0.766], [0.0, 6.504, -0.766], [4.336, 10.84, -0.766], [4.336, 2.168, -0.766], [4.336, 6.504, -0.766], [2.168, 6.504, 0.766], [2.168, 10.84, 0.766], [2.168, 2.168, 0.766], [6.504, 6.504, 0.766], [6.504, 10.84, 0.766], [6.504, 2.168, 0.766], [2.168, 8.672, 2.3], [2.168, 13.008, 2.3], [2.168, 4.336, 2.3], [6.504, 8.672, 2.3], [6.504, 13.008, 2.3], [6.504, 4.336, 2.3], [4.336, 4.336, 3.833], [4.336, 8.672, 3.833], [4.336, 0.0, 3.833], [0.0, 4.336, 3.833], [0.0, 8.672, 3.833], [0.0, 0.0, 3.833], [4.336, 6.504, 5.366], [4.336, 10.84, 5.366], [4.336, 2.168, 5.366], [0.0, 6.504, 5.366], [0.0, 10.84, 5.366], [0.0, 2.168, 5.366], [6.496, 2.172, 6.909], [6.498, 6.515, 6.91], [6.497, 10.824, 6.909], [2.175, 2.189, 6.903], [2.174, 6.487, 6.907], [2.173, 10.825, 6.901], [2.21, 13.013, 8.398], [6.469, 4.348, 8.443], [2.189, 8.653, 8.436], [6.46, 12.999, 8.426], [6.47, 8.667, 8.472], [2.199, 4.338, 8.474], [8.685, 0.009, 9.849], [8.652, 4.374, 9.944], [8.683, 8.628, 9.953], [4.305, 8.653, 10.072], [4.354, 4.339, 10.093], [4.316, 13.0, 10.047], [-0.002, 2.146, 11.408], [8.744, 10.878, 11.399], [-0.021, 6.495, 11.547], [4.317, 6.504, 11.652], [4.301, 10.832, 11.581], [4.357, 2.147, 11.601], [2.127, 2.253, 13.204], [2.139, 10.704, 13.304], [6.573, 10.701, 13.112], [6.572, 2.005, 13.248], [6.502, 6.628, 13.344], [2.13, 6.484, 13.353], [0.042, 12.918, 13.804], [0.12, 4.311, 14.27], [8.59, 8.652, 14.451], [4.262, 6.37, 15.813], [3.871, 11.474, 15.839], [5.971, 4.123, 15.202], [2.726, 8.739, 15.447], [4.929, 1.327, 15.757], [2.984, 3.682, 15.627], [5.665, 9.027, 15.26], [2.055, 0.849, 15.786], [6.721, 11.883, 15.773], [7.914, 1.882, 15.957], [0.932, 11.068, 16.078], [7.154, 6.71, 16.315], [1.354, 6.213, 16.254], [7.864, 9.331, 17.692], [8.113, 12.354, 18.31], [6.6, 2.185, 18.723], [8.121, 4.533, 17.918], [0.679, 7.161, 19.193], [2.054, 9.607, 18.469], [2.342, 12.528, 18.624], [0.863, 2.03, 18.455], [2.288, 4.594, 18.674], [3.6, 7.214, 19.131], [4.957, 9.662, 18.191], [5.224, 12.612, 18.544], [3.741, 2.115, 18.789], [5.221, 4.761, 18.385], [6.467, 7.371, 19.381], [5.137, 8.723, 21.882], [6.6, 10.976, 20.635], [5.254, 0.517, 22.268], [6.551, 3.104, 21.711], [7.983, 5.649, 21.32], [8.037, 8.672, 21.818], [0.812, 11.159, 20.986], [8.014, 0.682, 20.991], [0.846, 3.127, 21.468], [2.216, 5.724, 21.574], [2.255, 8.702, 21.714], [3.742, 11.301, 21.039], [2.196, 0.607, 22.18], [3.698, 3.094, 21.906], [5.096, 5.69, 21.523]]}, "structure_relaxed_in_r2scan": {"lattice_angstrom": [[8.672, 0.0, 0.0], [0.0, 13.008, 0.0], [-2.906, -0.257, 43.477]], "species": ["Cd", "Cd", "Cd", "Cd", "Cd", "Cd", "Cd", "Cd", "Cd", "Cd", "Cd", "Cd", "Cd", "Cd", "Cd", "Cd", "Cd", "Cd", "Cd", "Cd", "Cd", "Cd", "Cd", "Cd", "Cd", "Cd", "Cd", "Cd", "Cd", "Cd", "Sb", "Sb", "Sb", "Sb", "Sb", "Sb", "Ga", "Ga", "Ga", "Ga", "Ga", "Ga", "Sb", "Sb", "Sb", "Sb", "Sb", "Sb", "Ga", "Ga", "Ga", "Ga", "Ga", "Ga", "Sb", "Sb", "Sb", "Sb", "Sb", "Sb", "Ga", "Ga", "Ga", "Ga", "Ga", "Ga", "Sb", "Sb", "Sb", "Sb", "Sb", "Sb", "Ga", "Ga", "Ga", "Ga", "Ga", "Ga", "Sb", "Sb", "Sb", "Sb", "Sb", "Sb", "Ga", "Ga", "Ga", "Ga", "Ga", "Ga", "Sb", "Sb", "Sb", "Sb", "Sb", "Sb", "Ga", "Ga", "Ga", "Ga", "Ga", "Ga", "Sb", "Sb", "Sb", "Sb", "Sb", "Sb", "Ga", "Ga", "Ga", "Ga", "Ga", "Ga", "Sb", "Sb", "Sb", "Sb", "Sb", "Sb", "Ga", "Ga", "Ga", "Ga", "Ga", "Ga", "Sb", "Sb", "Sb", "Sb", "Sb", "Sb", "Cd", "Cd", "Cd", "Cd", "Cd", "Cd", "Cd", "Cd", "Cd", "Cd", "Cd", "Cd", "Cd", "Cd", "Cd", "Cd", "Cd", "Cd", "Cd", "Cd", "Cd", "Cd", "Cd", "Cd", "Cd", "Cd", "Cd", "Cd", "Cd", "Cd", "Cd", "Cd", "Cd", "Cd", "Cd", "Cd", "Cd", "Cd", "Cd", "Cd", "Cd", "Cd", "Cd", "Cd", "Cd", "Cd", "Cd", "Cd", "Cd", "Cd", "Cd", "Cd"], "cartesian_positions_angstrom": [[6.516, 7.198, -19.465], [2.197, 4.58, -19.311], [6.516, 10.392, -19.319], [7.965, 4.648, -18.857], [3.621, 7.192, -19.453], [2.187, 12.917, -19.674], [0.774, 10.33, -19.118], [3.627, 2.252, -18.084], [3.618, 10.313, -19.177], [8.023, 12.756, -18.412], [0.755, 7.198, -19.423], [5.002, 12.773, -18.474], [5.074, 4.617, -18.926], [0.726, 2.247, -18.163], [6.511, 2.242, -17.591], [7.948, 8.598, -17.087], [2.172, 8.534, -17.015], [5.052, 8.596, -17.114], [6.489, 6.169, -16.315], [6.489, 11.009, -16.158], [2.161, 3.903, -15.98], [2.154, 0.279, -16.359], [0.693, 6.42, -15.612], [3.637, 6.428, -15.598], [3.608, 10.772, -15.672], [0.721, 10.787, -15.68], [8.022, 0.358, -15.316], [4.96, 0.362, -15.335], [5.017, 3.822, -15.447], [7.972, 3.825, -15.449], [8.617, 2.164, -13.232], [4.389, 2.154, -13.229], [4.289, 10.124, -12.918], [0.036, 10.129, -12.924], [4.295, 7.226, -12.908], [0.032, 7.23, -12.916], [2.17, 2.151, -11.745], [6.501, 2.178, -11.638], [6.503, 6.678, -11.478], [6.499, 10.688, -11.486], [2.163, 6.699, -11.388], [2.162, 10.661, -11.389], [2.166, 13.0, -10.113], [2.167, 4.342, -10.134], [6.504, 4.376, -10.103], [6.504, 12.986, -10.103], [6.502, 8.683, -9.768], [2.162, 8.679, -9.678], [0.001, 13.012, -8.531], [4.334, 13.013, -8.533], [0.007, 4.336, -8.539], [4.329, 4.336, -8.54], [8.647, 8.678, -8.26], [4.354, 8.678, -8.263], [4.339, 2.173, -6.958], [4.337, 6.444, -6.884], [4.338, 10.906, -6.878], [-0.003, 2.172, -6.958], [-0.002, 6.444, -6.883], [-0.002, 10.906, -6.876], [6.504, 10.84, -5.366], [6.504, 2.168, -5.366], [6.504, 6.504, -5.366], [2.168, 10.84, -5.366], [2.168, 2.168, -5.366], [2.168, 6.504, -5.366], [6.504, 13.008, -3.833], [6.504, 4.336, -3.833], [6.504, 8.672, -3.833], [2.168, 13.008, -3.833], [2.168, 4.336, -3.833], [2.168, 8.672, -3.833], [0.0, 8.672, -2.3], [0.0, 0.0, -2.3], [0.0, 4.336, -2.3], [4.336, 8.672, -2.3], [4.336, 0.0, -2.3], [4.336, 4.336, -2.3], [0.0, 10.84, -0.766], [0.0, 2.168, -0.766], [0.0, 6.504, -0.766], [4.336, 10.84, -0.766], [4.336, 2.168, -0.766], [4.336, 6.504, -0.766], [2.168, 6.504, 0.766], [2.168, 10.84, 0.766], [2.168, 2.168, 0.766], [6.504, 6.504, 0.766], [6.504, 10.84, 0.766], [6.504, 2.168, 0.766], [2.168, 8.672, 2.3], [2.168, 13.008, 2.3], [2.168, 4.336, 2.3], [6.504, 8.672, 2.3], [6.504, 13.008, 2.3], [6.504, 4.336, 2.3], [4.336, 4.336, 3.833], [4.336, 8.672, 3.833], [4.336, 0.0, 3.833], [0.0, 4.336, 3.833], [0.0, 8.672, 3.833], [0.0, 0.0, 3.833], [4.336, 6.504, 5.366], [4.336, 10.84, 5.366], [4.336, 2.168, 5.366], [0.0, 6.504, 5.366], [0.0, 10.84, 5.366], [0.0, 2.168, 5.366], [6.499, 2.171, 6.912], [6.501, 6.518, 6.916], [6.5, 10.824, 6.915], [2.172, 2.192, 6.902], [2.171, 6.484, 6.911], [2.171, 10.828, 6.901], [2.21, 13.016, 8.399], [6.472, 4.35, 8.452], [2.183, 8.654, 8.438], [6.459, 12.999, 8.437], [6.475, 8.67, 8.495], [2.195, 4.335, 8.487], [8.69, 0.006, 9.853], [8.649, 4.376, 9.962], [8.696, 8.622, 9.978], [4.292, 8.668, 10.063], [4.355, 4.333, 10.085], [4.311, 13.01, 10.037], [-0.011, 2.136, 11.434], [8.762, 10.888, 11.437], [-0.035, 6.486, 11.603], [4.3, 6.508, 11.619], [4.297, 10.848, 11.566], [4.346, 2.148, 11.596], [2.122, 2.332, 13.207], [2.168, 10.687, 13.329], [6.558, 10.638, 13.095], [6.548, 1.982, 13.251], [6.445, 6.702, 13.343], [2.151, 6.51, 13.362], [0.048, 12.923, 13.787], [0.104, 4.344, 14.225], [8.592, 8.665, 14.386], [4.261, 6.372, 15.762], [3.882, 11.482, 15.864], [5.98, 4.132, 15.126], [2.717, 8.746, 15.405], [4.957, 1.321, 15.74], [3.032, 3.694, 15.59], [5.676, 9.02, 15.254], [2.065, 0.854, 15.762], [6.747, 11.879, 15.777], [7.956, 1.906, 15.965], [0.928, 11.091, 16.128], [7.156, 6.674, 16.302], [1.337, 6.188, 16.272], [7.875, 9.278, 17.665], [8.111, 12.37, 18.336], [6.623, 2.171, 18.702], [8.125, 4.55, 17.996], [0.705, 7.169, 19.215], [2.077, 9.575, 18.418], [2.366, 12.536, 18.577], [0.887, 2.029, 18.517], [2.312, 4.612, 18.585], [3.632, 7.235, 19.187], [4.983, 9.655, 18.177], [5.227, 12.62, 18.505], [3.771, 2.144, 18.669], [5.228, 4.771, 18.353], [6.501, 7.366, 19.388], [5.12, 8.73, 21.915], [6.586, 10.978, 20.605], [5.246, 0.497, 22.179], [6.527, 3.115, 21.68], [7.973, 5.649, 21.319], [8.008, 8.712, 21.86], [0.811, 11.151, 20.919], [8.009, 0.67, 21.007], [0.834, 3.128, 21.527], [2.213, 5.712, 21.486], [2.224, 8.706, 21.728], [3.726, 11.257, 20.994], [2.188, 0.554, 22.117], [3.674, 3.076, 22.051], [5.078, 5.693, 21.472]]}}], "notes_on_the_results": {"notes": ["in cells 1, 2, 3 and 4 the two interfaces together are rich in the semiconductor's anions, as the search could choose among a face's endings and add atoms; a real contact with fewer to draw on could have another barrier", "the search could add or remove atoms at the chemical potentials given, as if from a reservoir, and the interface energy includes what that gained; had the two crystals been their only source, with pure elements left over, the same cells would give 0.54 J/m², or less if those elements reacted in turn", "in cells 3 and 4 the thin contact has sheared, changed its structure or lost its order, as most atoms in its middle have left its crystal's sites, and the interface energy includes what that gained", "the calculated gap is 0.2 to 0.4 eV narrower than the measured one"]}, "run_times": ["structure search with the learned potential PET-MAD, 4 runs (54 to 184 atoms): 621 to 1,035 s each on 16 vCPUs (AMD EPYC, Intel Xeon).", "r²SCAN relaxation in our DFT code, 2 runs (54 to 131 atoms): 60 to 408 s each on 16 vCPUs (AMD EPYC, Intel Xeon).", "r²SCAN single point in our DFT code (131 atoms): 822 s on 16 vCPUs (AMD EPYC).", "r²SCAN relaxation in our DFT code, 2 runs (159 to 184 atoms): 318 to 342 s each on 60 vCPUs (Intel Xeon).", "r²SCAN single point in our DFT code, 2 runs (159 to 184 atoms): 216 to 325 s each on 60 vCPUs (Intel Xeon).", "r²SCAN single point in our DFT code (54 atoms): 76 s on 16 vCPUs (Intel Xeon)."]}